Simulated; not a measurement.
{"formula": "WMoNiRu", "space_group": "Pmmm", "property": "electric field gradients and quadrupole couplings", "method": {"name": "r²SCAN", "program": "our DFT code", "known_error": "In our tests on 74 crystals, 83 quadrupole couplings of various elements lay typically 10% from the measured ones, and within 25% four times in five, though small ones can be far off."}, "notes": ["The gradients are for atoms at rest. Vzz is the tensor's principal value of largest size. A coupling is the size of eQVzz/h, for the isotope's tabulated quadrupole moment Q (Stone, IAEA, INDC(NDS)-0833, 2021).", "Spin–orbit coupling is left out, which can move the gradients at and beside W. In our tests it moved some heavy elements' by next to nothing, and Bi's in Bi₂Se₃ by over half.", "The gradient at Ni is less sure than the known error says. In our repeats of gradients over 0.3 × 10²¹ V/m² that passed our other checks, our DFT code's and VASP's sizes differed by over a quarter at 17 of 48 sites of Ni and 12 of 44 of Ir, against 4% of all others.", "We haven't compared a gradient at W with measurement, so the known error doesn't cover it."], "caution": "Some of these results are doubtful; see the notes after them.", "structure": {"cell": {"a": 3.801, "b": 3.802, "c": 3.818}, "sites": [["W", "1a", 0, 0, 0], ["Mo", "1f", 0.5, 0.5, 0], ["Ni", "1g", 0, 0.5, 0.5], ["Ru", "1d", 0.5, 0, 0.5]], "relaxed_in": "r²SCAN", "starting_structure": "a calculated one from the Alexandria database"}, "values": {"sites": {"W": {"Vzz_1e21_V_per_m2": -4.63, "asymmetry": 0.21}, "Mo": {"Vzz_1e21_V_per_m2": -2.47, "asymmetry": 0.76, "Vzz_axis": "along b", "isotope": "95Mo", "quadrupole_coupling_size_MHz": 1.31, "highest_NQR_line_MHz": 0.361}, "Ni": {"Vzz_1e21_V_per_m2": -1.45, "asymmetry": 0.43, "isotope": "61Ni", "quadrupole_coupling_size_MHz": 5.68, "highest_NQR_line_MHz": 2.92}, "Ru": {"Vzz_1e21_V_per_m2": -2.84, "asymmetry": 0.01, "isotope": "101Ru", "quadrupole_coupling_size_MHz": 31.6, "highest_NQR_line_MHz": 9.49}}}, "ground_state": {"method": "r²SCAN", "program": "our DFT code", "energy_above_hull_meV_per_atom": 56, "magnetic_order": "none"}, "notes_on_the_results": {"notes": ["By Löwdin's projections, Mo's d orbitals hold 5.34 electrons, and dxy + dx²−y² − (dxz + dyz)/2 − dz² is −0.05, with z along the axis of Vzz. These counts move charge from anions to cations, so they compare only between sites with like neighbours, and to about 0.03 electron. A positive imbalance makes Vzz more positive, but uneven p orbitals, which aren't counted, often outweigh it.", "At W, Ni and Ru, a coarser mesh of k-points may change the gradient by up to a quarter, or by 0.04 × 10²¹ V/m² where it is small."]}, "run_times": {"this_property": ["Our DFT code, r²SCAN single point with electric field gradients, 2 runs (4 atoms): 10 s (6,750 k-points) and 21 s (17,640 k-points) on 16 vCPUs (AMD EPYC).", "Our DFT code, r²SCAN single point (4 atoms, 3,718 k-points): 63 s on 4 vCPUs (Intel Xeon).", "Together these used 12 vCPU-minutes."]}}